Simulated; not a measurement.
{"fragment": "MeCp", "formula": "C6H7", "abbreviations": {"MeCp": "methylcyclopentadienyl, C6H7"}, "face": "PtSi(011)", "about": "Part of a network of reactions for the thermal atomic layer deposition of PtSi on itself. The slab was cut from the crystal at rev-vdW-DF2's lattice (a = 5.657, b = 3.626, c = 5.967 Å), and is 8.2 Å thick, with its lowest 50% of atoms held and Si outermost. In rev-vdW-DF2 it had the lowest surface energy of 37 endings of 9 low-index faces that aren't polar, each in its smallest cell, at chemical potentials midway between those of the film's equilibria with its two neighbouring solids. In rev-vdW-DF2's tests of this slab with Cl, CO and an adatom, a finer k-mesh than the energies' moved an energy of adsorption by up to 0.02 eV (1.4%), and more held layers by 0.11 eV (9.7%), where the percentages are of those energies' mean size.", "method": "Plane-wave PAW DFT. rev-vdW-DF2 made the structures and vibrations, from starts that learned potentials proposed, and r²SCAN+rVV10, optB88-vdW and RPBE are single points on those structures. optB88-vdW is close kin to rev-vdW-DF2, so their agreement shows little, and RPBE has no dispersion, so it binds large fragments too weakly. A star marks what is adsorbed. Each fragment is alone in its cell on a clean face, where a film that grows is crowded and rough. Energies are electronic, with no zero-point energy unless they say so. The slab is Pt48Si48, with its lowest 48 atoms held, in a cell of 1.58 nm² by 25 Å, with a dipole correction. Its k-mesh is 2×2 shifted for structures and 2×2 shifted for energies, which are extrapolated from a Gaussian smearing of 0.2 eV. Each energy had a search for lower electronic states. rev-vdW-DF2's also tested for a magnet, and the other methods have spin only where it found one. Free molecules and solids were relaxed in rev-vdW-DF2 too, in cells and meshes of their own, and each method has one cutoff for them and the slab. Atoms count as bonded within 1.22 times the sum of their covalent radii plus 0.1 Å, and hollows of different stacking aren't told apart. Wavenumbers are with the slab held still, so by the reduced mass the stretch of a bond to one of its atoms is too low, by up to about half where that atom is much the lighter.", "search": "The learned potential PET-MAD relaxed 112 starts, which were made by docking it at random sites. It then tried 96 changes to the lowest. Another learned potential relaxed 144 more starts. DFT relaxed 5 of the proposed structures.", "known_errors": ["Against 9 binding energies of H, O and small molecules on Ru, Rh and Ir, derived from measurements, the mean absolute error was 0.33 eV (29% of the mean size) in rev-vdW-DF2, 0.49 (43%) in r²SCAN+rVV10, 0.33 (29%) in optB88-vdW and 0.29 (25%) in RPBE. In rev-vdW-DF2, all of them were too strong. RPBE's error is mostly that of NH₃ and two alkanes, which it binds too weakly or not at all. In rev-vdW-DF2, 7 differences between them of over 0.2 eV (0.61 on average) were 25% off, and 100% had the right sign. So rev-vdW-DF2 missed our pass mark (0.2 eV and 25%, with differences under 50% off and 85% right in sign). Trends between faces are barely tested. No measured case had a halogen, a precursor or a large ligand, or was on Mo or a compound.", "A random 75 early fragments were searched again, about three times as hard and from another seed. In rev-vdW-DF2 that found a state over 0.1 eV lower (3% of a mean formation energy) in 6 of them, by at most 0.8 eV. The larger ones among them had had about 50 to 65 starts on PET-MAD, where later ones have 112."], "formation_energy_eV": {"reaction": "6 CH4(g) → (MeCp)* + 8.5 H2(g)", "rev-vdW-DF2": 5.1, "r²SCAN+rVV10": 5.64, "optB88-vdW": 5.12, "RPBE": 6.8, "range": "1.70 eV, 30% of their mean size (0.54 eV without RPBE)", "signs": "agree"}, "in_rev-vdW-DF2": {"bonded": "C to 1 Si (×2); C to 1 Pt", "bonds_to_the_slab_Å": {"C6–Si(s)": [1.94], "C8–Pt(s)": [2.29], "C10–Si(s)": [1.94]}, "own_bonds_Å": {"C1–C5": 1.49, "C5–C6": 1.49, "C6–C8": 1.53, "C8–C10": 1.53, "C5–C12": 1.35, "C10–C12": 1.49}, "bader_charge_e": -1.07, "bader_charges_e": {"C1": 0.03, "C5": -0.01, "C6": -0.57, "C8": -0.11, "C10": -0.56, "C12": -0.05}, "work_function_eV": {"clean": 5.07, "with_it": 4.61}, "d_band_centre_of_the_bonded_atoms_when_clean_eV": -3.52, "largest_move_of_a_slab_atom_Å": 0.08, "poses_and_their_eV_above_it_on_the_structures_mesh": [["C to 1 Si (×2); C to 1 Pt", 0.0], ["C to 1 Si (×2); C to 1 Pt", 0.02], ["C to 1 Si (×2); C to 1 Pt", 0.12], ["C to 1 Si (×2)", 0.2]], "structure_Å": "C1 0.00 0.00 2.95; H2 -0.28 -0.78 3.68; H3 -0.73 -0.06 2.13; H4 -0.11 0.99 3.42; C5 1.38 -0.22 2.44; C6 1.76 -1.49 1.75; H7 1.52 -2.42 2.28; C8 3.23 -1.32 1.35; H9 3.92 -2.11 1.67; C10 3.60 0.13 1.70; H11 4.58 0.25 2.19; C12 2.41 0.66 2.43; H13 2.36 1.67 2.82; Si(s) 1.12 -1.63 -0.07; Pt(s) 3.41 -1.43 -0.93; Si(s) 3.60 0.92 -0.07"}, "run_times": ["a search for a fragment's poses with the learned potential PET-MAD (109 atoms): 1,059 s on 16 vCPUs (AMD EPYC).", "relaxations with a learned potential, and not DFT (109 atoms): 20 s on one shared H100.", "rev-vdW-DF2 relaxation of a slab, 6 runs (96 to 109 atoms): 43 to 254 s each on 16 vCPUs (AMD EPYC).", "rev-vdW-DF2 single point on a slab, with a search for lower electronic states, 3 runs (96 to 109 atoms): 25 to 345 s each on 16 vCPUs (AMD EPYC).", "r²SCAN+rVV10 single point on a slab, with a search for lower electronic states, 2 runs (96 to 109 atoms): 137 to 284 s each on 16 vCPUs (AMD EPYC).", "optB88-vdW single point on a slab, with a search for lower electronic states, 2 runs (96 to 109 atoms): 42 to 64 s each on 16 vCPUs (AMD EPYC).", "RPBE single point on a slab, with a search for lower electronic states, 2 runs (96 to 109 atoms): 25 to 42 s each on 16 vCPUs (AMD EPYC).", "rev-vdW-DF2 force constants of an adsorbate by finite differences in the DFT code, 3 runs (109 atoms): 578 to 736 s each on 16 vCPUs (AMD EPYC)."]}